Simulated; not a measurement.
{"property": "adsorption energy", "adsorbate": "XeF2", "adsorbate_name": "xenon difluoride", "adsorbate_formula": "F2Xe", "surface": "bare Pd(111)", "series": ["Adsorption of fluorinating gases on bare Pd(111), changing the gas", "Adsorption of XeF2 on the close-packed faces of bare metals, changing the metal"], "definition": "The energy of the slab with one adsorbate, less those of the relaxed clean slab and the free adsorbate, so that a negative one means binding. It has no zero-point, thermal or spin–orbit term.", "method": "Plane-wave PAW DFT, with a dipole correction and Gaussian smearing of 0.2 eV, extrapolated to none. r²SCAN+rVV10 relaxed the slabs at a cutoff of 570 eV with a shifted 2×2 mesh, and their energies are single points with a shifted 3×3 mesh. rev-vdW-DF2 and vdW-DF2 each relaxed the lowest structure and its references again, with no search of its own (so a looser form may be lower in it) and with the slab scaled to its own lattice, at 510 eV (570 for vdW-DF2). The free adsorbate is in a box, at Γ with 0.01 eV of smearing. The DFT code's cutoffs are the middle of a smooth edge, and its single points have its search for lower electronic states. The slab's runs have no spin, though r²SCAN+rVV10 would lower the clean one's free energy at this smearing by 0.43 eV by making it magnetic, which is probably an artefact.", "slab": "The slab was cut from the bulk crystal, with 4 atomic layers. The lowest 2 are held at the bulk's places. Its cell has 64 Pd, and one adsorbate on one side, which is 0.95 per nm².", "search": "The learned potential PET-MAD with D3 and another learned potential proposed poses from 208 starts and 24 further moves. DFT took a few steps in 9 trials, and went on to relax 4. The search was for the whole molecule, and didn't look for its reactions, whose products may lie much lower. Whichever whole structure was lowest was relaxed further, with a tolerance of 0.005 eV/Å, and 1 that then reacted was dropped, with any similar ones. Starts were put in contact, so a barrier may lie between the gas and a structure here.", "known_errors": "Against 21 measured energies of atoms, CH₃, CO and NO on late transition metals, most at a higher coverage than ours, r²SCAN+rVV10 failed our check. It missed them by 0.55 eV on average (23% of their mean), always binding too strongly, and changes between like cases by 0.14 eV (38%). The other methods' errors in the energies were 20% in rev-vdW-DF2, 8% in vdW-DF2 and 8% in RPBE. For CO and NO alone r²SCAN+rVV10's error was 51%, and it put CO on another site on 4 of 5 metals where it is measured on top. None of those adsorbates had F or Xe. Against the RPA on its own structures, on Cu, Ru, Mo and TiN, r²SCAN+rVV10 bound molecules more strongly by 0.42 eV on average (44%, in 38 cases), and atoms and radicals by 0.45 eV (12%, in 17). rev-vdW-DF2 did so by 21% and 13%. In 70 random cases, two searches that were at least as thorough as this one differed by over 0.05 eV in five (by up to 1.2 eV, or about 50%), and in a sixth only one of them found a minimum with the molecule whole. So a lower structure is missed in a few per cent or more. In 25 cases, 1.3 to 2 times the area moved the energy by 0.02 eV on average (1%), and 0.19 at most. On ten metallic faces two more held layers moved CO's and O's energies by 0.06 eV on average (2%), and by 0.13 at most.", "outcome": "Each start reacted when DFT relaxed it, or ended in or near a structure that reacted when it was relaxed further, so there is no value for the whole adsorbate. The rest is for the lowest product of those starts or of the same at other sites, which needn't be the lowest that there is.", "energy_of_that_product_eV": {"r²SCAN+rVV10": -3.87, "rev-vdW-DF2": -3.09, "vdW-DF2": -3.29}, "agreement": "The 3 functionals agree on the sign. They span 0.78 eV, or 20% of r²SCAN+rVV10's value.", "in_r²SCAN+rVV10": {"geometry": {"about": "A bond here is a distance within 0.4 Å of the sum of two covalent radii, or 0.3 Å with H.", "binding": "It is split into Xe (bonded to the surface's Pd) and 2 × F (bonded to the surface's Pd). Within the adsorbate 2 Xe–F bonds opened.", "bonds_to_the_surface": {"adsorbate Xe (which had bonds to 2 F) to surface Pd": {"ang": [2.92], "bond_index_ICOBI": [0.1]}, "adsorbate F (which had bonds to 1 Xe) to surface Pd": {"ang": [2.22, 2.22, 2.23, 2.24, 2.25, 2.25], "bond_index_ICOBI": [0.15, 0.15, 0.14, 0.14, 0.14, 0.13]}}, "height_of_its_lowest_F_over_the_outermost_Pd_ang": 1.49, "largest_move_in_the_slab_but_for_H_ang": {"Pd": 0.08}, "shortest_distance_to_its_periodic_images_ang": 4.79}, "rVV10's_term_within_the_whole_eV": -0.38, "bader_charges_e": {"net_on_the_adsorbate's_atoms": -1.2, "at_its_closest_bonds_before_and_after": {"adsorbate Xe (which had bonds to 2 F)": [1.21, 0.09], "adsorbate F (which had bonds to 1 Xe)": [-0.6, -0.64], "surface Pd": [-0.03, 0.01]}}, "dipole_of_the_free_adsorbate_debye": 0.0, "work_function_clean_and_covered_eV": [5.33, 5.34], "d_band_centre_of_the_clean_site_from_the_fermi_level_eV": {"Pd": -1.82}, "other_relaxed_structures": [{"binding": "It is split into Xe (bonded to the surface's Pd) and 2 × F (bonded to the surface's Pd). Within the adsorbate 2 Xe–F bonds opened.", "energy_from_the_same_zero_eV": -3.79}], "structure": {"about": "In Å, from the slab's nearest atom, with z along the outward normal.", "cell_ang": [[11.004, 0.0, 0.0], [-5.502, 9.529, 0.0], [0.0, 0.0, 28.0]], "adsorbate": ["Xe -1.34 -2.19 2.95", "F 0.01 1.63 1.51", "F -1.36 -5.48 1.51"], "nearest_atoms_of_the_slab": ["Pd 0.00 0.00 0.00", "Pd 0.06 -4.67 0.01", "Pd 1.41 2.47 -0.01", "Pd -1.36 -7.16 0.02", "Pd -2.81 -4.66 0.00", "Pd -1.44 2.48 0.01", "Pd -1.39 -2.33 0.03", "Pd 1.36 -7.09 0.00", "Pd 2.76 0.02 0.00", "Pd -2.78 0.06 0.00", "Pd -0.03 4.85 0.00"]}}, "as_the_other_functionals_relaxed_it": {"rev-vdW-DF2": {"lattice_longer_by_percent": 0.6, "bond_from_its_Xe_to_Pd_ang": 2.98}, "vdW-DF2": {"lattice_longer_by_percent": 5.1, "binding": "It is split into Xe (with no bond to the surface) and 2 × F (bonded to the surface's Pd). Within the adsorbate 2 Xe–F bonds opened.", "bond_from_its_F_to_Pd_ang": 2.3}}, "orbital_levels_from_the_vacuum_eV": {"about": "An empty level within 1.2 eV of the vacuum is left out.", "r²SCAN+rVV10": {"free_adsorbate": {"highest_filled": -8.55, "lowest_empty": -3.85}}}, "runs_below": "They are those on the slab with its adsorbate, and any that ran out of memory. The references' had like inputs, and are left out with their warnings. The first steps were stopped after six on purpose, which the DFT code can call a failure.", "run_times": ["relaxations with a learned potential, and not DFT (67 atoms): 17 s on one shared H100.", "search for poses with the learned potential PET-MAD-S 1.6.0 and D3 (67 atoms): 706 s on 16 vCPUs (AMD EPYC).", "r²SCAN+rVV10 first steps from several poses in the DFT code, 2 runs (67 atoms): 641 to 1,604 s each on 8 vCPUs (AMD EPYC, Intel Xeon).", "r²SCAN+rVV10 relaxation, 5 runs (67 atoms): 101 to 1,048 s each on 8 vCPUs (AMD EPYC, Intel Xeon).", "r²SCAN+rVV10 forces at displaced structures, for vibrations, in the DFT code (67 atoms): 1,717 s on 8 vCPUs (AMD EPYC).", "r²SCAN+rVV10 single point, 4 runs (67 atoms): 393 to 927 s each on 8 vCPUs (AMD EPYC, Intel Xeon).", "rev-vdW-DF2 relaxation (67 atoms): 126 s on 8 vCPUs (AMD EPYC).", "rev-vdW-DF2 single point (67 atoms): 65 s on 8 vCPUs (AMD EPYC).", "vdW-DF2 relaxation (67 atoms): 173 s on 8 vCPUs (Intel Xeon).", "vdW-DF2 single point (67 atoms): 76 s on 16 vCPUs (AMD EPYC)."]}